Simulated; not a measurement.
{"formula": "K2NaInAs2", "space_group": "Ibam", "property": "lattice thermal conductivity", "of": {"temperature_K": 600}, "method": {"name": "the phonons' Boltzmann equation with three-phonon, four-phonon and isotope scattering, and wave-like tunnelling between branches, on forces from r²SCAN+rVV10", "program": "The DFT code, phono3py 4.13 and FourPhonon 1.3, with our own scripts for the force constants", "known_error": "In our tests near 300 K, some in PBEsol, crystals that were too anharmonic for this method or had imaginary modes came out at 0.3 to 4 times the measured value."}, "notes": ["Wavevectors q are in the reciprocal axes of the conventional cell. After ≡ comes the shortest equivalent one.", "The remaining notes are on the crystal's structure and ground state.", "A real form can lie above another if it is made at high pressure or temperature. DFT can also misrank two forms, as r²SCAN puts rutile above anatase, and hcp Co above bcc.", "The gap in r²SCAN+rVV10 is typically 20 to 30% too narrow, by our tests."], "caution": "Some of these results are doubtful; see the notes after them.", "structure": {"cell": {"a": 6.72, "b": 15.215, "c": 6.738}, "sites": [["K", "8j", 0.2385, 0.175, 0], ["Na", "4a", 0, 0, 0.25], ["In", "4b", 0.5, 0, 0.25], ["As", "8j", 0.2192, 0.398, 0]], "relaxed_in": "r²SCAN+rVV10", "starting_structure": "a measured one from the Crystallography Open Database"}, "values": {"conductivity_W_per_m_K": null}, "ground_state": {"method": "r²SCAN+rVV10", "program": "dft", "energy_above_hull_meV_per_atom": 9, "magnetic_order": "none"}, "notes_on_the_results": {"notes": ["The conductivity isn't settled, since in displacements as large as thermal motion's at 600 K the cubic forces are 33.4% of the harmonic ones, and we trust force constants of the lattice at rest only up to 30%. Its phonons' widths are on average 5.2% of their frequencies. The fitted force constants give no imaginary phonon.", "The solution itself came to 0.86 W/(m K), as a mean over directions. That and the figures below may be far off, and count as no values. In our tests, crystals that were too anharmonic mostly came out at 0.4 to 0.9 times their measured conductivities, but CuI at 4 times. The force constants were fitted to the forces in 118 randomly displaced supercells, with Born charges found by perturbation theory with r²SCAN.", "By direction, the solution came to 0.89 W/(m K) along a, 0.66 along b and 1.04 along c.", "The heat capacity is 1.43 MJ/(m³ K). In displacements as large as classical thermal motion's, the cubic forces are 33% of the harmonic ones. The strongest bonds set that figure, which says little of a loosely held atom. Over all the modes, most of which carry little heat, the phonons' widths are on average 5.2% of their frequencies. Four-phonon collisions make 15% of the scattering of those that carry the heat.", "Half of the heat is carried by phonons below 36 cm⁻¹, and nine tenths below 105, in a spectrum that reaches 222. Half is carried by free paths of over 9.8 nm, in modes that hold 1.2% of the heat capacity. Half is carried by phonons that are faster than 1.9 km/s, and half by those that live longer than 4.4 ps. These medians follow whichever modes still carry the heat, so more scattering can raise them.", "By frequency, in steps of 20 cm⁻¹ from zero, the shares of the heat are 23, 32, 22, 6, 5, 3, 2 and 1%, with 4% above 160. By branch, counted from the lowest at each wavevector, the first 6 carry 28, 26, 23, 3, 2 and 1%, and the other 30 together 17%.", "These are the 8 modes with the largest shares of the heat on this mesh of 810 wavevectors, each with its number of equivalent wavevectors, its frequency, speed and lifetime, and their joint share: branch 3 at q = (0, 1/5, 0), ×2, 15 cm⁻¹, 3.5 km/s, 32 ps, 2.3%; branch 3 at q = (1/9, 1/5, 1/9), ×8, 32 cm⁻¹, 3.4 km/s, 7.3 ps, 2.0%; branch 2 at q = (0, 1/5, 0), ×2, 8 cm⁻¹, 1.8 km/s, 89 ps, 1.8%; branch 1 at q = (1/9, 1/5, 1/9), ×8, 18 cm⁻¹, 2.0 km/s, 18 ps, 1.7%; branch 3 at q = (1/9, 0, 1/9), ×4, 29 cm⁻¹, 3.5 km/s, 9.4 ps, 1.6%; branch 1 at q = (0, 1/5, 0), ×2, 8 cm⁻¹, 1.7 km/s, 91 ps, 1.6%; branch 2 at q = (1/9, 1/5, 0), ×4, 16 cm⁻¹, 2.3 km/s, 23 ps, 1.6%; branch 2 at q = (1/9, 0, 0), ×2, 14 cm⁻¹, 2.4 km/s, 32 ps, 1.6%. The modes nearest Γ also stand for the longer waves that the mesh misses, so their shares, and those of the lowest frequencies, depend on the mesh. The four-phonon rates are sampled at random, so the lifetime and share of a mode that is scattered mostly that way can be far off.", "It would be 18% higher without four-phonon scattering, the same with one isotope of each element, and the same by relaxation times, which treat every collision as resisting the flow. Tunnelling between modes gives 18% of it, or 0.15 W/(m K), which is left out of the shares of the heat above. Our own correction for the longest sound waves, which phono3py's mesh samples poorly, gives 9% of the conductivity. In grains of 100 nm, whose walls scatter every phonon, it is 0.74 W/(m K), or 86% as much. That includes 0.15 W/(m K) of tunnelling, which was calculated again with the walls' scattering added to the modes' widths. Of the heat in those grains, tunnelling aside, half is carried below 41 cm⁻¹ and nine tenths below 115, and the lowest three branches carry 73%. With tunnelling, the conductivity within such a grain is 0.76 W/(m K) along a, 0.54 along b and 0.92 along c. Tunnelling isn't calculated again for the mean values without four-phonon scattering and with one isotope of each element, but is held at 0.15 W/(m K).", "By the fitted force constants, the lowest optical mode at Γ is 73 cm⁻¹, with 54% of its kinetic energy on In, 24% on As and 17% on K; and the lowest mode of the waves that double the cell, at the zone-boundary point q = (0, 0, 1) ≡ (0, 1, 0), is 27 cm⁻¹, moving the atoms mostly along c, with 44% of its kinetic energy on As and 39% on In. Under 40 cm⁻¹ the fit can be off by tens of cm⁻¹, and can hide a weak instability. A mode can be low because its atoms are heavy, so these shares needn't show which atom is held most loosely.", "At 600 K its phonons are strongly damped. Heat then also shifts their frequencies, which is left out, and can change the value by a third or more.", "A separate calculation of its harmonic spectrum, by frozen waves, found no imaginary mode at its own wavevectors.", "The remaining notes are on the crystal's structure and ground state.", "The crystal lies 9 meV per atom above another structure of this formula, one built by analogy with a form of K₂LiInAs₂, in space group Cmce."]}, "run_times": {"this_property": ["Drawing of randomly displaced supercells: 2 s on 4 vCPUs (AMD EPYC).", "r²SCAN+rVV10 single point, 122 runs: from 7 s (36 atoms, 6 k-points) to 37 s (60 atoms, 2×2×2 k-mesh) on 16 vCPUs, summing to 31 min.", "r²SCAN DFPT permittivity and Born charges with their ground state (12 atoms, 64 k-points, 432-point k-mesh for the density and further k-points of its own for the field's response): 2.0 min on 16 vCPUs (AMD EPYC).", "phono3py and FourPhonon, phonon Boltzmann transport with three-phonon scattering and randomly sampled four-phonon processes, after a fit of force constants to given forces (12 atoms, 810 three-phonon q-points): 4.1 min on 16 vCPUs (AMD EPYC).", "Together these used 10 vCPU-hours."]}}